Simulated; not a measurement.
{"formula": "TiSi2", "space_group": "Fddd", "property": "the elastic constants, and the bulk, shear and Young's moduli", "method": {"name": "small strains, starting from the crystal as relaxed in BLYP", "program": "our DFT code", "run_in": "BLYP", "as_run": ["Our DFT code strained the relaxed crystal, in BLYP."], "in_general": "The cell is strained slightly along each independent direction, its atoms are relaxed, and the elastic constants are read from the stresses, in the ground state's own method and magnetic order. The moduli are Hill's means for a dense polycrystal at 0 K. They say how a perfect crystal gives at first, and nothing of when it yields or breaks. Our DFT code, VASP or ABINIT gives the forces and stresses, and our own scripts fit the constants to them. Outside our DFT code they also relax the atoms, and they correct VASP's stress for its cutoff."}, "notes": ["Our DFT code strained the relaxed crystal, in BLYP."], "values": {"bulk_modulus_in_GPa": 116, "shear_modulus_in_GPa": 91, "Young's_modulus_in_GPa": 217}, "structure": {"origin_choice": 2, "cell": {"a": 4.905, "b": 8.49, "c": 8.631}, "sites": [["Ti", "8a", 0.125, 0.125, 0.125], ["Si", "16f", 0.125, 0.4618, 0.125]], "relaxed_in": "BLYP", "starting_structure": "a measured one from the Crystallography Open Database"}, "notes_on_the_results": {"notes": ["Elastic constants in GPa (atoms relaxed under strains of about 2%, x along a and y in the plane of a and b): C₁₁ = 241, C₁₂ = 20.5, C₁₃ = 80.5, C₂₂ = 232, C₂₃ = 32.9, C₃₃ = 326, C₄₄ = 67.0, C₅₅ = 90.0, C₆₆ = 89.5.", "A polycrystal, by Hill's mean: bulk modulus 116 GPa, shear modulus 91.5 GPa, Young's modulus 217 GPa, Poisson's ratio 0.19."]}, "run_times": {"this_calculation": ["Our DFT code, BLYP relaxation in a fixed cell for the elastic constants, 6 runs (6 atoms, 14×14×14 k-mesh): from 17 s (4 steps) to 46 s (6 steps) on 16 vCPUs, summing to 2.7 min."]}}